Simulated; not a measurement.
{"defect": "a vacancy of Si", "place": "7.0 Å into the Si from interface 1, Si(111) under Si₃N₄", "stack": "Si₃N₄ on Si(111)", "series": ["the Si vacancy in a stack of Si₃N₄ on Si(111), by its depth at interface 1, Si(111) under Si₃N₄"], "model": "The clean cell has 280 atoms and is 11.5 × 13.3 Å in the plane. It repeats 15 Å of Si and 12 Å of amorphous Si₃N₄, with no vacuum. In the plane the Si has r²SCAN's lattice constant (a = 5.444 Å). The film is one small network of about 2.8 g/cm³, which stands in for the glass. 15% of its atoms are H, which its band edges and permittivity leave out. The channel's atoms with one, two and three bonds to N number 11, 0 and 0 at interface 1, and 11, 0 and 0 at interface 2. The cell has one twofold N atom and one fourfold N atom. The cell is one of 48 networks that were annealed by switching bonds under a model of springs, with 25 H atoms on chosen sorts of site. The learned potential PET-MAD relaxed the lowest, and r²SCAN chose among eight for a low energy, a clean gap, a small field in the channel and a usual density. The cell was aged until 47 anneals and pushes with PET-MAD proposed nothing that r²SCAN put 0.01 eV lower. r²SCAN then relaxed its atoms and its period. A real interface has many local structures, and this is only one.", "method": "Plane-wave PAW DFT in our DFT code, with waves that fade out about a cutoff of 510 eV and end at 561, the one k-point (¼, ¼, ¼) and 0.01 eV of Gaussian smearing. The meta-GGA r²SCAN and the screened hybrid HSE06 each relaxed all the atoms, at a fixed lattice. The learned potential PET-MAD, which knows no charge, relaxed 64 starts near this site and proposed 26 forms. Rough neutral single points, and then the relaxed states' orbitals, suggested which charges could be stable with the Fermi level between about -0.2 and 1.4 eV on HSE06's scale below. No charge past ±4 was tried, nor past ±2 in a cell that differs from the clean one only by an O atom or an added H. r²SCAN relaxed the likeliest forms, and some that were built by rule, with the charge +2, +1, 0, −1, −2, −3 or −4. In each charge that it held, it also relaxed any new form among the lowest two that another learned potential found from those forms and 32 or more distortions. That search had two rounds, whose starts and forms are counted together, repeats included. The second had more and other distortions, and handed up to twice as many forms to r²SCAN. HSE06 relaxed the lowest of them and further starts, with the charge +2, +1, 0, −1, −2 or −3. Each charge's lowest state was then solved again, in every functional, with a free spin and a search for lower electronic states. A charge counts only if it stays at the defect. Its periodic images are removed by this study's own solution of Komsa and Pasquarello's model, with a Gaussian charge and a fitted dipole between layers of calculated permittivity, lined up at the far atoms. As a check, HSE06 relaxed each state again in a cell of twice the area, without that search. A layer's band edges are calculated apart, in the same functional on a k-mesh, and lined up by the potential at its inner atoms. They are the bulk material's, and lack a thin layer's confinement, though a monolayer's are those of the lone sheet. A crystal's have r²SCAN's shift from spin–orbit coupling, which nothing else has, and a glass's lie in the tails of its bands. No energy has vibrations or temperature.", "known_errors": "Against 10 measured levels of dangling bonds at Si and SiC under SiO₂, HSE06 was 0.58 eV off on average (28% of the gap). That failed our check, as it did no better between like cases than predicting no change. On Si its +1/0 levels were on average 0.31 eV too low (28%), and its 0/−1 levels 0.13 eV too high (12%). On SiC those of a C adatom over a second-layer C, which may not be the measured centre, were 2.01 eV too high (62%). Against 46 measured levels of main-group defects in bulk crystals, placed in the middle of such stacks' channels, HSE06 gave a value for 43, and was 0.13 eV off on average (7% of the gap). That missed our marks, but beat predicting no change between like cases. Against 24 measured levels of transition metals placed likewise, HSE06 was 0.18 eV off on average (13% of the gap). That passed our check. Against 9 measured levels in insulators, which are less surely assigned, HSE06 gave a value for 7, and was 0.54 eV off on average (8% of the insulator's calculated gap), mostly too low. That missed our marks, but beat predicting no change between like cases. Against 36 measured valence offsets at insulators, HSE06 was 0.73 eV off on average (36% of their size), mostly too low. That missed our marks, but beat predicting no change between like cases. HSE06's isotropic hyperfine couplings were a median of 22% from 9 measured ones. That missed our marks, but beat predicting no change between like cases. This stack's HSE06 barrier for holes from Si into amorphous Si₃N₄, as a mean over its interfaces, is 0.50 eV (26%) under the median of 5 laboratories' measurements. This stack's HSE06 barrier for electrons from the valence edge of Si into amorphous Si₃N₄, as a mean over its interfaces, is 0.13 eV (4%) under one laboratory's measurement. At the nitride's K centre (a dangling bond on Si with three N behind it), HSE06 had the neutral's spin on that Si, as measured, at 6 of 6 sites, and the measured negative U at 2 of 6 sites (with no value at 1). The mean of its two levels was 1.22 eV too low (27% of the gap). This is no independent check. A 4×4 k-mesh moved r²SCAN's formation energies of seven defects by up to 0.03 eV (about 1%) in a stack on Si that is 12 Å wide, and a Si vacancy's by 0.18 eV (about 5%) in one of 11 Å. The search for forms had one round unless the method says two, and it can miss a lower one, above all in a glass. After one round, a harder search put some charge over 0.1 eV lower in r²SCAN in 18 of 70 random defects, by 0.55 eV on average (19% of those formation energies) and up to 1.3. After two, a third round did so in 8 of 50 others, by 0.47 eV on average (23% of those formation energies) and up to 1.0. A state with fewer than two unpaired electrons had our DFT code's light search for lower electronic states, and its standard one lowered none of 180 such states. In 139 defects, VASP's r²SCAN levels on the same structures differed by 0.02 eV on average (0.8% of the first layer's HSE06 gap).", "notes": ["In r²SCAN charge −2 lies 0.30 eV lower, by its relaxation alone, once the defect has moved to a site nearby, which isn't counted here.", "A cell of twice the area moves HSE06's energy of charge −2 by -0.22 eV, so the values aren't converged to better than that.", "At a level outside the gap of Si, one of the two charges would in time give its carrier to those bands. It stays at the defect here, since this thin cell's gap is wider or its own atoms hold it."], "conventions": "Edges, levels and orbitals count from each functional's own valence edge of Si, where that layer comes nearest to the defect. A formation energy has the Fermi level there, and exchanges atoms with Si. A solid element has its r²SCAN structure, a dense k-mesh, and no spin unless it's Cr, Mn, Fe, Co or Ni. Atoms keep their numbers in the clean stack. The near atoms' places count from the defect's centre, with z across the layers. Each is at its periodic image nearest that, so a bond may cross the cell's edge. An IAO charge is an atom's charge in our DFT code's intrinsic atomic orbitals. A distortion includes any shift of whole layers against each other, which so small a cell can exaggerate.", "the_site_in_the_clean_stack_in_HSE06": {"atoms": [{"atom": "Si65", "bonds_angstrom": ["Si 2.352", "Si 2.364", "Si 2.380", "Si 2.387"], "bond_angles_degrees": [107.7, 109.1, 109.3, 109.4, 109.8, 111.5], "iao_charge": 0.0}], "distances_between_its_neighbours_angstrom": [3.83, 3.85, 3.86, 3.86, 3.89, 3.94]}, "band_edges_eV": {"HSE06": {"Si": {"valence": 0.0, "conduction": 1.13}, "amorphous Si₃N₄": {"valence": -1.44, "conduction": 3.0}}, "HISS": {"Si": {"valence": 0.0, "conduction": 1.41}, "amorphous Si₃N₄": {"valence": -1.72, "conduction": 3.56}}, "TASK": {"Si": {"valence": 0.0, "conduction": 1.0}, "amorphous Si₃N₄": {"valence": -1.33, "conduction": 3.18}}, "r²SCAN": {"Si": {"valence": 0.0, "conduction": 0.76}, "amorphous Si₃N₄": {"valence": -1.11, "conduction": 2.44}}, "G₀W₀ from HSE06, in the bulk crystal, on HSE06's scale, with no like correction to the defect's levels": {"known_error": "G₀W₀'s edges aren't shown to be better than the hybrids'. It has no vertex terms or vibrations, its gap of Si is 1.41 eV, or 26% over the 1.12 measured at room temperature, and a start from r²SCAN made seven crystals' gaps 6 to 15% narrower.", "Si": {"valence": -0.55, "conduction": 0.86}}}, "lowest held charges as the Fermi level rises through the gap of Si": {"HSE06": ["0", "−1"], "HISS": ["+2", "+1", "0", "−1"], "TASK": ["0", "−1"], "r²SCAN": ["0", "−1"]}, "charge_transition_levels": [{"charges": "+2/+1", "eV": {"HSE06": -0.1, "HISS": 0.09, "TASK": -0.55, "r²SCAN": -0.34}, "against Si": {"under the valence edge": ["HSE06", "TASK", "r²SCAN"], "in the gap": ["HISS"]}, "in_HSE06": {"both_charges_can_be_the_lowest": true, "from the edges of Si, eV": {"over_valence": -0.1, "under_conduction": 1.23}, "from the edges of amorphous Si₃N₄, eV": {"over_valence": 1.34, "under_conduction": 3.11}, "at the fixed atoms of charge +2": {"vertical_level_eV": 0.09, "relaxation_energy_eV": 0.19}, "at the fixed atoms of charge +1": {"vertical_level_eV": -0.43, "relaxation_energy_eV": 0.33}, "eV in a cell of twice the area": -0.03}}, {"charges": "+1/0", "eV": {"HSE06": -0.07, "HISS": 0.23, "TASK": -0.37, "r²SCAN": -0.2}, "against Si": {"under the valence edge": ["HSE06", "TASK", "r²SCAN"], "in the gap": ["HISS"]}, "in_HSE06": {"both_charges_can_be_the_lowest": true, "mass_weighted_distortion_angstrom_root_u": 4.9, "from the edges of Si, eV": {"over_valence": -0.07, "under_conduction": 1.2}, "from the edges of amorphous Si₃N₄, eV": {"over_valence": 1.37, "under_conduction": 3.08}, "at the fixed atoms of charge +1": {"vertical_level_eV": 0.21, "relaxation_energy_eV": 0.28}, "eV in a cell of twice the area": -0.01}}, {"charges": "0/−1", "eV": {"HSE06": 0.82, "HISS": 1.01, "TASK": 0.72, "r²SCAN": 0.57}, "against Si": {"in the gap": ["HSE06", "HISS", "TASK", "r²SCAN"]}, "in_HSE06": {"both_charges_can_be_the_lowest": true, "mass_weighted_distortion_angstrom_root_u": 3.0, "from the edges of Si, eV": {"over_valence": 0.82, "under_conduction": 0.31}, "from the edges of amorphous Si₃N₄, eV": {"over_valence": 2.26, "under_conduction": 2.18}, "at the fixed atoms of charge 0": {"vertical_level_eV": 0.99, "relaxation_energy_eV": 0.17}, "at the fixed atoms of charge −1": {"vertical_level_eV": 0.6, "relaxation_energy_eV": 0.22}, "eV in a cell of twice the area": 0.83}}, {"charges": "−1/−2", "eV": {"HSE06": 1.18, "HISS": 1.54, "TASK": 1.02, "r²SCAN": 0.92}, "against Si": {"over the conduction edge": ["HSE06", "HISS", "TASK", "r²SCAN"]}, "in_HSE06": {"both_charges_can_be_the_lowest": true, "from the edges of Si, eV": {"over_valence": 1.18, "under_conduction": -0.05}, "from the edges of amorphous Si₃N₄, eV": {"over_valence": 2.62, "under_conduction": 1.82}, "at the fixed atoms of charge −1": {"vertical_level_eV": 1.36, "relaxation_energy_eV": 0.17}, "at the fixed atoms of charge −2": {"vertical_level_eV": 0.92, "relaxation_energy_eV": 0.27}, "eV in a cell of twice the area": 0.88}}], "U = E(q+1) + E(q−1) − 2E(q), in eV, by q": {"+1": {"HSE06": 0.03, "HISS": 0.13, "TASK": 0.18, "r²SCAN": 0.14}, "0": {"HSE06": 0.89, "HISS": 0.78, "TASK": 1.09, "r²SCAN": 0.76}, "−1": {"HSE06": 0.36, "HISS": 0.53, "TASK": 0.31, "r²SCAN": 0.36}, "−2": {"r²SCAN": 0.41}}, "charge_states": [{"charge": "+2", "formation_energy_eV": {"HSE06": 4.2, "HISS": 4.27, "r²SCAN": 4.35}, "in_HSE06": {"net_spin_moment_mu_B": 0, "atoms": [{"atom": "Si59", "bonds_angstrom": {"Si47": 2.339, "Si67": 2.369, "Si66": 2.389}, "bond_angles_degrees": [107.1, 108.3, 111.2], "iao_charge": -0.02, "iao_charge_in_the_clean_stack": 0.0}, {"atom": "Si50", "bonds_angstrom": {"Si38": 2.328, "Si68": 2.35, "Si61": 2.352}, "bond_angles_degrees": [107.9, 109.6, 114.5], "iao_charge": 0.04, "iao_charge_in_the_clean_stack": 0.0}, {"atom": "Si51", "bonds_angstrom": {"Si71": 2.321, "Si39": 2.342, "Si62": 2.35}, "bond_angles_degrees": [111.9, 114.8, 115.8], "iao_charge": 0.07, "iao_charge_in_the_clean_stack": 0.0}, {"atom": "Si77", "bonds_angstrom": {"Si90": 2.307, "Si88": 2.349, "Si86": 2.355}, "bond_angles_degrees": [117.2, 117.9, 119.1], "iao_charge": 0.2, "iao_charge_in_the_clean_stack": 0.01}], "distances_across_the_defect_angstrom": {"Si59–Si50": 3.74, "Si59–Si51": 3.95, "Si50–Si51": 4.03, "Si59–Si77": 4.24, "Si50–Si77": 4.35, "Si51–Si77": 4.57}, "largest_move_of_a_host_atom_angstrom": {"within 5 Å": 0.49, "beyond": 0.1}, "localised_orbitals": [{"eV": 0.08, "spin": "both", "filling": 0.0, "share_on_the_near_atoms": 0.68, "largest_shares": {"Si50": 0.18, "Si59": 0.15, "Si51": 0.12, "Si77": 0.04}}, {"eV": 0.28, "spin": "both", "filling": 0.0, "share_on_the_near_atoms": 0.62, "largest_shares": {"Si77": 0.29, "Si50": 0.1, "Si51": 0.06}}, {"eV": 0.41, "spin": "both", "filling": 0.0, "share_on_the_near_atoms": 0.67, "largest_shares": {"Si51": 0.16, "Si59": 0.16, "Si77": 0.1, "Si50": 0.06}}], "included_correction_for_periodic_images_eV": 0.31, "near_atoms_angstrom": {"Si59": [1.83, 1.02, -0.82], "Si50": [0.0, -2.24, -0.87], "Si51": [-2.12, 1.18, -0.97], "Si77": [0.02, -0.03, 2.88], "Si90": [-1.97, -1.19, 2.91], "Si67": [1.84, 3.27, -0.05], "Si66": [3.78, -0.07, 0.02], "Si71": [-1.9, 3.3, -0.04], "Si47": [1.83, 1.09, -3.15], "Si68": [1.88, -3.32, 0.03], "Si61": [-1.92, -3.33, -0.06], "Si38": [-0.05, -2.2, -3.2], "Si62": [-3.9, -0.02, -0.01], "Si88": [0.02, 2.28, 3.31], "Si39": [-1.99, 1.12, -3.31], "Si86": [1.99, -1.22, 3.4], "Si83": [-1.92, 3.26, 2.33]}}, "change of HSE06's formation energy in a cell of twice the area, eV": -0.07}, {"charge": "+1", "formation_energy_eV": {"HSE06": 4.09, "HISS": 4.36, "r²SCAN": 4.01}, "in_HSE06": {"net_spin_moment_mu_B": 1, "atoms": [{"atom": "Si59", "bonds_angstrom": {"Si67": 2.37, "Si66": 2.388, "Si47": 2.475}, "bond_angles_degrees": [98.8, 101.7, 107.8], "iao_charge": -0.03, "iao_charge_in_the_clean_stack": 0.0}, {"atom": "Si50", "bonds_angstrom": {"Si38": 2.32, "Si61": 2.32, "Si68": 2.353}, "bond_angles_degrees": [109.3, 111.1, 113.7], "iao_charge": -0.01, "iao_charge_in_the_clean_stack": 0.0}, {"atom": "Si51", "bonds_angstrom": {"Si71": 2.321, "Si62": 2.33, "Si39": 2.333}, "bond_angles_degrees": [114.4, 115.9, 117.6], "iao_charge": 0.11, "iao_charge_in_the_clean_stack": 0.0}, {"atom": "Si77", "bonds_angstrom": {"Si88": 2.382, "Si86": 2.4, "Si90": 2.434}, "bond_angles_degrees": [102.8, 104.4, 108.6], "iao_charge": 0.01, "iao_charge_in_the_clean_stack": 0.01}], "distances_across_the_defect_angstrom": {"Si59–Si77": 3.09, "Si59–Si50": 3.74, "Si50–Si77": 3.93, "Si59–Si51": 3.96, "Si50–Si51": 4.14, "Si51–Si77": 4.19}, "largest_move_of_a_host_atom_angstrom": {"within 5 Å": 0.46, "beyond": 0.17}, "hirshfeld_spins": {"Si50": 0.38, "Si51": 0.15, "Si77": 0.09}, "hyperfine_couplings_MHz": [{"atom": "Si50", "isotope": "Si-29", "isotropic": -185.4, "principal_values": [-280.9, -138.0, -137.2]}, {"atom": "Si77", "isotope": "Si-29", "isotropic": -90.3, "principal_values": [-110.4, -81.4, -79.0]}, {"atom": "Si51", "isotope": "Si-29", "isotropic": -43.9, "principal_values": [-80.9, -25.7, -25.1]}, {"atom": "Si34", "isotope": "Si-29", "isotropic": -26.0, "principal_values": [-33.7, -22.6, -21.9]}], "localised_orbitals": [{"eV": -0.41, "spin": "up", "filling": 1.0, "share_on_the_near_atoms": 0.43, "largest_shares": {"Si50": 0.11, "Si51": 0.1, "Si77": 0.05, "Si59": 0.03}}, {"eV": 0.28, "spin": "up", "filling": 0.0, "share_on_the_near_atoms": 0.6, "largest_shares": {"Si51": 0.25, "Si50": 0.1, "Si77": 0.04, "Si52": 0.04}}, {"eV": 0.32, "spin": "down", "filling": 0.0, "share_on_the_near_atoms": 0.68, "largest_shares": {"Si51": 0.26, "Si50": 0.1, "Si77": 0.09}}, {"eV": 0.75, "spin": "up", "filling": 0.0, "share_on_the_near_atoms": 0.67, "largest_shares": {"Si59": 0.22, "Si77": 0.15, "Si47": 0.06, "Si51": 0.05}}], "included_correction_for_periodic_images_eV": 0.08, "near_atoms_angstrom": {"Si59": [1.68, 0.96, -0.44], "Si77": [0.28, 0.11, 2.18], "Si50": [-0.07, -2.32, -0.88], "Si51": [-2.24, 1.2, -0.99], "Si90": [-1.75, -1.07, 2.82], "Si47": [1.73, 1.03, -2.92], "Si67": [1.87, 3.28, -0.01], "Si66": [3.78, -0.06, 0.06], "Si71": [-1.89, 3.29, -0.03], "Si68": [1.86, -3.34, 0.02], "Si38": [-0.09, -2.25, -3.2], "Si61": [-1.96, -3.4, -0.06], "Si88": [0.08, 2.24, 3.24], "Si62": [-3.95, -0.04, 0.0], "Si86": [1.99, -1.14, 3.3], "Si39": [-2.04, 1.1, -3.31], "Si83": [-1.87, 3.27, 2.33]}}, "change of HSE06's formation energy in a cell of twice the area, eV": 0.0, "higher_forms_without_the_electronic_search": {"r²SCAN": [{"eV_higher": 0.06, "net_spin_moment_mu_B": 1}]}}, {"charge": "0", "formation_energy_eV": {"HSE06": 4.02, "HISS": 4.58, "r²SCAN": 3.81}, "in_HSE06": {"net_spin_moment_mu_B": 0, "atoms": [{"atom": "Si59", "bonds_angstrom": {"Si67": 2.363, "Si66": 2.375, "Si47": 2.509}, "bond_angles_degrees": [97.8, 100.7, 108.9], "iao_charge": 0.01, "iao_charge_in_the_clean_stack": 0.0}, {"atom": "Si50", "bonds_angstrom": {"Si38": 2.338, "Si61": 2.346, "Si68": 2.485}, "bond_angles_degrees": [99.1, 102.6, 106.9], "iao_charge": -0.03, "iao_charge_in_the_clean_stack": 0.0}, {"atom": "Si51", "bonds_angstrom": {"Si62": 2.362, "Si39": 2.37, "Si71": 2.457}, "bond_angles_degrees": [101.5, 102.5, 109.9], "iao_charge": -0.02, "iao_charge_in_the_clean_stack": 0.0}, {"atom": "Si77", "bonds_angstrom": {"Si88": 2.38, "Si86": 2.395, "Si90": 2.468}, "bond_angles_degrees": [100.9, 102.3, 108.1], "iao_charge": 0.0, "iao_charge_in_the_clean_stack": 0.01}], "distances_across_the_defect_angstrom": {"Si59–Si77": 2.95, "Si50–Si51": 3.09, "Si59–Si50": 3.58, "Si59–Si51": 3.63, "Si50–Si77": 3.71, "Si51–Si77": 3.8}, "largest_move_of_a_host_atom_angstrom": {"within 5 Å": 0.51, "beyond": 0.2}, "localised_orbitals": [{"eV": -0.48, "spin": "both", "filling": 1.0, "share_on_the_near_atoms": 0.44, "largest_shares": {"Si50": 0.07, "Si77": 0.06, "Si51": 0.06, "Si59": 0.06}}, {"eV": 0.94, "spin": "both", "filling": 0.0, "share_on_the_near_atoms": 0.64, "largest_shares": {"Si50": 0.14, "Si51": 0.12, "Si59": 0.07, "Si77": 0.07}}, {"eV": 1.1, "spin": "both", "filling": 0.0, "share_on_the_near_atoms": 0.64, "largest_shares": {"Si59": 0.15, "Si77": 0.11, "Si51": 0.08, "Si50": 0.05}}], "included_correction_for_periodic_images_eV": 0.0, "near_atoms_angstrom": {"Si59": [1.72, 0.97, -0.36], "Si50": [-0.3, -1.93, -0.87], "Si77": [0.36, 0.16, 2.13], "Si51": [-1.85, 0.74, -0.91], "Si90": [-1.7, -1.04, 2.79], "Si47": [1.72, 1.02, -2.86], "Si71": [-1.82, 3.05, -0.08], "Si68": [1.68, -3.16, -0.01], "Si67": [1.91, 3.3, 0.0], "Si66": [3.83, -0.04, 0.07], "Si38": [-0.14, -2.25, -3.18], "Si62": [-3.9, -0.05, -0.03], "Si61": [-1.99, -3.37, -0.1], "Si88": [0.11, 2.25, 3.25], "Si39": [-2.04, 1.04, -3.25], "Si86": [2.01, -1.12, 3.3], "Si83": [-1.84, 3.24, 2.29]}}, "change of HSE06's formation energy in a cell of twice the area, eV": 0.07, "higher_forms_without_the_electronic_search": {"HSE06": [{"eV_higher": 0.27, "net_spin_moment_mu_B": 2}], "r²SCAN": [{"eV_higher": 0.24, "net_spin_moment_mu_B": 2}]}}, {"charge": "−1", "formation_energy_eV": {"HSE06": 4.84, "HISS": 5.6, "r²SCAN": 4.38}, "in_HSE06": {"net_spin_moment_mu_B": 1, "atoms": [{"atom": "Si59", "bonds_angstrom": {"Si67": 2.35, "Si66": 2.376, "Si47": 2.405}, "bond_angles_degrees": [100.6, 103.1, 105.7], "iao_charge": -0.13, "iao_charge_in_the_clean_stack": 0.0}, {"atom": "Si50", "bonds_angstrom": {"Si38": 2.357, "Si61": 2.361, "Si68": 2.501}, "bond_angles_degrees": [97.4, 100.2, 105.4], "iao_charge": 0.0, "iao_charge_in_the_clean_stack": 0.0}, {"atom": "Si51", "bonds_angstrom": {"Si62": 2.379, "Si39": 2.388, "Si71": 2.473}, "bond_angles_degrees": [99.5, 100.3, 108.5], "iao_charge": 0.01, "iao_charge_in_the_clean_stack": 0.0}, {"atom": "Si77", "bonds_angstrom": {"Si86": 2.37, "Si88": 2.374, "Si90": 2.404}, "bond_angles_degrees": [103.1, 104.0, 106.0], "iao_charge": -0.14, "iao_charge_in_the_clean_stack": 0.01}], "distances_across_the_defect_angstrom": {"Si50–Si51": 2.92, "Si59–Si77": 3.29, "Si59–Si50": 3.5, "Si59–Si51": 3.52, "Si50–Si77": 3.6, "Si51–Si77": 3.72}, "largest_move_of_a_host_atom_angstrom": {"within 5 Å": 0.49, "beyond": 0.17}, "hirshfeld_spins": {"Si59": 0.24, "Si77": 0.22, "Si47": 0.06, "Si90": 0.05}, "hyperfine_couplings_MHz": [{"atom": "Si59", "isotope": "Si-29", "isotropic": -446.3, "principal_values": [-496.1, -424.0, -418.7]}, {"atom": "Si77", "isotope": "Si-29", "isotropic": -364.3, "principal_values": [-413.2, -340.9, -338.9]}, {"atom": "Si47", "isotope": "Si-29", "isotropic": -67.2, "principal_values": [-78.7, -63.0, -60.0]}, {"atom": "Si33", "isotope": "Si-29", "isotropic": -49.4, "principal_values": [-57.8, -45.9, -44.4]}], "localised_orbitals": [{"eV": -0.1, "spin": "up", "filling": 1.0, "share_on_the_near_atoms": 0.59, "largest_shares": {"Si77": 0.12, "Si59": 0.09, "Si50": 0.07, "Si51": 0.07}}, {"eV": 0.14, "spin": "down", "filling": 1.0, "share_on_the_near_atoms": 0.68, "largest_shares": {"Si77": 0.16, "Si59": 0.14, "Si50": 0.07, "Si51": 0.06}}, {"eV": 0.63, "spin": "up", "filling": 1.0, "share_on_the_near_atoms": 0.68, "largest_shares": {"Si59": 0.21, "Si77": 0.2, "Si47": 0.06, "Si90": 0.04}}, {"eV": 1.32, "spin": "down", "filling": 0.0, "share_on_the_near_atoms": 0.63, "largest_shares": {"Si50": 0.14, "Si51": 0.11, "Si77": 0.07, "Si59": 0.07}}, {"eV": 1.35, "spin": "up", "filling": 0.0, "share_on_the_near_atoms": 0.61, "largest_shares": {"Si51": 0.17, "Si50": 0.15, "Si68": 0.06, "Si71": 0.05}}, {"eV": 1.48, "spin": "down", "filling": 0.0, "share_on_the_near_atoms": 0.62, "largest_shares": {"Si59": 0.15, "Si77": 0.11, "Si51": 0.07, "Si50": 0.05}}], "included_correction_for_periodic_images_eV": 0.08, "near_atoms_angstrom": {"Si50": [-0.31, -1.83, -0.82], "Si59": [1.72, 1.0, -0.58], "Si51": [-1.77, 0.7, -0.88], "Si77": [0.23, 0.06, 2.19], "Si71": [-1.79, 3.03, -0.07], "Si68": [1.67, -3.12, 0.0], "Si90": [-1.77, -1.08, 2.88], "Si47": [1.83, 1.09, -2.98], "Si66": [3.8, 0.01, 0.02], "Si67": [1.94, 3.28, -0.05], "Si38": [-0.12, -2.2, -3.14], "Si62": [-3.87, -0.03, -0.03], "Si61": [-1.97, -3.34, -0.09], "Si88": [0.08, 2.18, 3.25], "Si39": [-1.98, 1.06, -3.23], "Si86": [1.94, -1.12, 3.33], "Si83": [-1.84, 3.22, 2.3]}}, "change of HSE06's formation energy in a cell of twice the area, eV": 0.08}, {"charge": "−2", "formation_energy_eV": {"HSE06": 6.02, "HISS": 7.13, "r²SCAN": 5.31}, "in_HSE06": {"net_spin_moment_mu_B": 0, "atoms": [{"atom": "Si59", "bonds_angstrom": {"Si67": 2.336, "Si47": 2.383, "Si66": 2.437}, "bond_angles_degrees": [99.8, 100.8, 101.6], "iao_charge": -0.15, "iao_charge_in_the_clean_stack": 0.0}, {"atom": "Si50", "bonds_angstrom": {"Si61": 2.344, "Si38": 2.393, "Si68": 2.453}, "bond_angles_degrees": [98.6, 99.1, 102.6], "iao_charge": -0.06, "iao_charge_in_the_clean_stack": 0.0}, {"atom": "Si51", "bonds_angstrom": {"Si39": 2.385, "Si71": 2.437, "Si62": 2.453}, "bond_angles_degrees": [96.7, 100.5, 103.4], "iao_charge": -0.02, "iao_charge_in_the_clean_stack": 0.0}, {"atom": "Si77", "bonds_angstrom": {"Si86": 2.365, "Si90": 2.387, "Si88": 2.414}, "bond_angles_degrees": [101.6, 102.6, 103.2], "iao_charge": -0.17, "iao_charge_in_the_clean_stack": 0.01}], "distances_across_the_defect_angstrom": {"Si50–Si51": 2.98, "Si59–Si51": 3.19, "Si59–Si77": 3.28, "Si50–Si77": 3.34, "Si59–Si50": 3.46, "Si51–Si77": 3.6}, "largest_move_of_a_host_atom_angstrom": {"within 5 Å": 0.46, "beyond": 0.13}, "localised_orbitals": [{"eV": 0.52, "spin": "both", "filling": 1.0, "share_on_the_near_atoms": 0.68, "largest_shares": {"Si77": 0.15, "Si59": 0.1, "Si50": 0.09, "Si51": 0.08}}, {"eV": 0.94, "spin": "both", "filling": 1.0, "share_on_the_near_atoms": 0.66, "largest_shares": {"Si59": 0.15, "Si77": 0.13, "Si50": 0.08, "Si51": 0.05}}, {"eV": 1.64, "spin": "both", "filling": 0.0, "share_on_the_near_atoms": 0.59, "largest_shares": {"Si51": 0.12, "Si50": 0.1, "Si59": 0.07, "Si77": 0.05}}], "included_correction_for_periodic_images_eV": 0.32, "near_atoms_angstrom": {"Si50": [-0.27, -1.85, -0.67], "Si51": [-1.6, 0.8, -0.89], "Si59": [1.57, 1.08, -0.65], "Si77": [0.2, -0.07, 2.11], "Si71": [-1.81, 3.1, -0.1], "Si90": [-1.79, -1.11, 2.91], "Si68": [1.69, -3.17, 0.01], "Si66": [3.69, 0.05, -0.01], "Si47": [1.85, 1.15, -3.01], "Si38": [-0.11, -2.16, -3.04], "Si62": [-3.77, 0.02, -0.07], "Si88": [0.07, 2.1, 3.17], "Si67": [1.95, 3.31, -0.1], "Si61": [-1.96, -3.37, -0.08], "Si39": [-1.96, 1.11, -3.22], "Si86": [1.91, -1.15, 3.33], "Si83": [-1.84, 3.21, 2.27]}}, "change of HSE06's formation energy in a cell of twice the area, eV": -0.22, "higher_forms_without_the_electronic_search": {"HSE06": [{"eV_higher": 0.02, "net_spin_moment_mu_B": 2}], "r²SCAN": [{"eV_higher": 0.02, "net_spin_moment_mu_B": 2}, {"eV_higher": 0.08, "net_spin_moment_mu_B": 0}, {"eV_higher": 0.98, "net_spin_moment_mu_B": 0, "new_bonds_angstrom": {"Si50–Si90": 2.6, "Si77–Si102": 2.47}, "broken_bonds_angstrom": {"Si90–Si102": 3.75}}, {"eV_higher": 1.03, "net_spin_moment_mu_B": 0, "new_bonds_angstrom": {"Si51–Si52": 2.56, "Si59–Si71": 2.57}, "broken_bonds_angstrom": {"Si52–Si71": 3.95}}]}}], "HSE06's levels beyond that range, without the electronic search, eV": {"−2/−3": 1.58}, "agreement_of_the_functionals": {"formation_energies_of_one_sign": "5 of 5"}, "levels_in_a_second_code_eV": {"about": "Single points in VASP 6.6.1, at 600 eV in r²SCAN and 450 eV in HSE06, on the same structures, in the lowest of the spins tried and with no test of where the charge lies, with the same correction, and lined up with our DFT code's band edges by the middle of the clean cell's gap.", "r²SCAN": {"+2/+1": -0.34, "+1/0": -0.18, "0/−1": 0.57, "−1/−2": 0.92, "−2/−3": 1.33}}, "run_times": ["r²SCAN relaxation in our DFT code, 69 runs (279 to 280 atoms): 68 to 1,336 s each on 16 vCPUs (AMD EPYC, AMD EPYC 9755, Intel Xeon, Intel Xeon 6975P-C).", "search of the defect's forms with the learned potential PET-MAD, 2 runs (279 atoms): 508 to 611 s each on 16 vCPUs (AMD EPYC).", "r²SCAN single point with a search for lower states in our DFT code, 7 runs (279 to 280 atoms): 126 to 600 s each on 16 vCPUs (AMD EPYC, Intel Xeon, Intel Xeon 6975P-C).", "r²SCAN rough single points on the proposed forms in our DFT code, 5 runs (279 atoms): 73 to 304 s each on 16 vCPUs (AMD EPYC, AMD EPYC 9755, Intel Xeon).", "relaxations with a learned potential, and not DFT, 12 runs (279 atoms): 5 to 10 s each on one shared H100.", "HSE06 relaxation in our DFT code, 9 runs (279 to 280 atoms): 313 to 2,324 s each on 16 vCPUs (AMD EPYC, Intel Xeon).", "HSE06 single point with a search for lower states in our DFT code (280 atoms): 31 s on one H200.", "HSE06 relaxation in our DFT code, 6 runs (279 to 559 atoms): 34 to 86 s each on one H100.", "HSE06 single point with a search for lower states in our DFT code, 12 runs (279 atoms): 540 to 2,647 s each on 32 vCPUs (AMD EPYC, Intel Xeon).", "HISS single point with a search for lower states in our DFT code, 5 runs (279 atoms): 659 to 4,882 s each on 32 vCPUs (AMD EPYC).", "HISS single point with a search for lower states in our DFT code (280 atoms): 64 s on one H200.", "TASK single point with a search for lower states in our DFT code, 6 runs (279 to 280 atoms): 109 to 923 s each on 16 vCPUs (AMD EPYC, Intel Xeon).", "HSE06 relaxation in our DFT code (560 atoms): 37 s on one H200."]}